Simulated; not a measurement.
{"formula": "HfPdAu2", "space_group": "Pmmn", "property": "relaxed structure and formation energy", "method": {"name": "r²SCAN", "program": "our DFT code", "known_error": "On alloys and other crystals with few anions or none in our tests, it missed measured formation enthalpies by 0.05 eV per atom and volumes by 1.5% on average. Its competing phases and elements may have used any of our builds. Put on one zero, their energies agreed within 0.13 meV per atom in nine of ten, but about one magnetic run in fifty ended in another state."}, "notes": ["A learned potential took the relaxation's first steps, and DFT finished it. No distortion of lower symmetry was looked for, except any that an order of spins or orbitals brings, so the crystal may be unstable against one.", "The values with spin–orbit coupling rest on a further run, with no atom moved. All the others leave it out. In our tests on six compounds, our DFT code and VASP differed by 0.01 eV per atom on average in the coupling's effect on the formation energy.", "The hull is built from a list of measured and predicted phases of these elements, in the same method. Most of those were relaxed by a learned potential and then loosely by DFT, which in a few left the potential's cell as it was.", "In our tests the cohesive energies of 22 transition metals missed by 0.4 eV per atom on average, and a compound carries its elements' errors in proportion.", "The states at the Fermi level are averaged over about 0.1 eV.", "The formation energy is relative to hcp Hf, fcc Pd (ferromagnetic in r²SCAN, unlike the real metal; the moments lower that metal by about 10 meV per Pd atom) and fcc Au.", "Our list of phases has no other structure of this formula, so none was compared."], "values": {"formation_energy_eV_per_atom": -0.649, "energy_above_hull_meV_per_atom": 0, "cohesive_energy_eV_per_atom": 4.98, "band_gap_eV": 0.0, "states_at_fermi_level_per_eV_per_atom": 0.39, "unenhanced_sommerfeld_coefficient_mJ_per_K2_per_mol_of_atoms": 0.92, "density_g_per_cm3": 16.36, "volume_Å3_per_atom": 17.22, "magnetic_order": "none", "formation_energy_with_spin_orbit_eV_per_atom": -0.672, "band_gap_with_spin_orbit_eV": 0.0, "states_at_fermi_level_with_spin_orbit_per_eV_per_atom": 0.39, "dimensions_of_bonding": 3, "is_polar": false, "nearest_neighbours_Å": {"Au–Au": 2.82, "Hf–Pd": 2.83}, "neighbours": {"Hf": "4 Pd (2 at 2.83 and 2 at 2.85 Å) and 8 Au (2 at 2.85 and 6 at 2.95 Å) [anticuboctahedron]", "Pd": "4 Hf (2 at 2.83 and 2 at 2.85 Å) and 8 Au (2 at 2.84, 2 at 2.92 and 4 at 2.96 Å) [anticuboctahedron]", "Au": "4 Au (1 at 2.82, 2 at 2.88 and 1 at 2.89 Å), 4 Pd (1 at 2.84, 1 at 2.92 and 2 at 2.96 Å) and 4 Hf (1 at 2.85 and 3 at 2.95 Å) [anticuboctahedron]"}, "lowest_mixture_of_other_formulas": [{"formula": "HfAu4", "space_group": "Pnma", "share_of_atoms": 0.5, "formation_energy_eV_per_atom": -0.433, "structure_is_by_analogy": true}, {"formula": "HfPdAu", "space_group": "I4mm", "share_of_atoms": 0.3, "formation_energy_eV_per_atom": -0.807, "structure_is_from": "OQMD"}, {"formula": "HfPd3", "space_group": "P6_3/mmc", "share_of_atoms": 0.2, "formation_energy_eV_per_atom": -0.881, "structure_is_from": "the Materials Project"}], "energy_above_that_mixture_meV_per_atom": -14}, "structure": {"origin_choice": 2, "cell": {"a": 4.803, "b": 5.705, "c": 5.027}, "sites": [["Hf", "2a", 0.25, 0.25, 0.1475], ["Pd", "2b", 0.25, 0.75, 0.1489], ["Au", "4e", 0.25, 0.5029, 0.6584]], "relaxed_in": "r²SCAN", "before_relaxation": {"source": "a calculated one from the Open Quantum Materials Database", "space_group": "Pmmn", "origin_choice": 2, "cell": {"a": 4.823, "b": 5.766, "c": 5.059}, "sites": [["Hf", "2a", 0.25, 0.25, 0.1468], ["Pd", "2b", 0.25, 0.75, 0.1497], ["Au", "4e", 0.25, 0.5027, 0.6596]]}}, "notes_on_the_results": {"notes": ["The relaxed crystal is itself among the listed phases, one from OQMD.", "No lower state came from starting with parallel or opposed spins."]}, "run_times": {"relaxation_and_ground_state": ["The learned potential PET-MAD, first guess at the structure, which DFT may not use (8 atoms): 14 s on 4 vCPUs (Intel Xeon).", "Our DFT code, r²SCAN single point, 9 runs (8 atoms): from 9 s (240 k-points, light settings) to 30 s (240 k-points, spin-polarised, light settings) on 4 vCPUs (AMD EPYC), summing to 2.6 min.", "Our DFT code, r²SCAN single point, 4 runs (16 atoms, spin-polarised, light settings): from 10 s (120 k-points) to 17 s (5×5×5 k-mesh) on 16 vCPUs, summing to 53 s.", "Our DFT code, r²SCAN relaxation, 2 runs (8 atoms): 10 s (256 k-points, 6 steps) and 13 s (600 k-points, 4 steps) on 16 vCPUs (AMD EPYC).", "Our DFT code, r²SCAN single point with band energies (8 atoms, 300 k-points, bands at 270 k-points): 11 s on 16 vCPUs (AMD EPYC).", "Our DFT code, r²SCAN single point with density of states (8 atoms, 180 k-points, 1,440-point k-mesh for the density of states): 19 s on 16 vCPUs (AMD EPYC).", "Our DFT code, r²SCAN+SOC single point with density of states (8 atoms, 180 k-points, 1,440-point k-mesh for the density of states): 23 s on 16 vCPUs (AMD EPYC).", "Together these used 46 vCPU-minutes."]}}